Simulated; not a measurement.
{"formula": "RbCr4O8", "space_group": "I4/m", "property": "magnetocrystalline anisotropy and orbital moments", "method": {"name": "r²SCAN with spin–orbit coupling, by second variation with a local stand-in for r²SCAN's exchange–correlation kernel in the spins' response", "program": "dft", "known_error": "On 20 ferromagnetic metals in our tests, given their measured structures and orders, it had the measured easy direction for 15 and the anisotropy constant within a factor of two for 10, but another order can reverse its sign."}, "notes": ["The finest k-mesh has 2,400 points, with 87 empty bands and a smearing of 0.1 eV.", "An element's sites are numbered as they come in the structure.", "The remaining notes are on the crystal's structure and ground state.", "r²SCAN+U can choose the wrong magnetic order, or give one to a crystal that really has none."], "caution": "The crystal's structure or ground state is in some doubt; see the notes after the results.", "structure": {"cell": {"a": 9.82, "c": 2.963}, "sites": [["Rb", "2a", 0, 0, 0], ["Cr", "8h", 0.1533, 0.3375, 0], ["O", "8h", 0.0385, 0.663, 0], ["O", "8h", 0.2947, 0.6556, 0]], "relaxed_in": "r²SCAN+U (U = 1 eV on Cr)", "starting_structure": "a measured one from the Crystallography Open Database"}, "values": {"anisotropy_constant_MJ_per_m3": null}, "ground_state": {"method": "r²SCAN+U", "program": "dft", "energy_above_hull_meV_per_atom": 19, "magnetic_order": "ferromagnetic"}, "notes_on_the_results": {"notes": ["None of the figures below is given as a value, since it is an oxide or a halide that comes out as a metal, which is often false and then spoils the anisotropy.", "Spin–orbit coupling is added to the collinear state by second variation. In r²SCAN the spin moments within atomic spheres are Cr 1.96, O1 −0.13 μB. This calculation leaves out the U, so its moments and gap differ from the ground state's. The net spin moment gives μ₀M = 0.73 T.", "The easiest direction comes out as c. Spins along [1 −0.17 0] cost 0.0298 meV per magnetic atom more, and along [0.17 1 0], the hardest, 0.0298. The barrier between the first two is K = 0.134 MJ/m³, to within about 0.010 from the k-points and their smearing.", "Orbital moments within atomic spheres, in second variation, with the spins along c and then along [1 −0.17 0], and positive where parallel to the atom's spin: Cr −0.030 and −0.029 μB.", "The remaining notes are on the crystal's structure and ground state.", "The crystal's relaxation began in space group C2/m with 13 atoms in the primitive cell, and ended within 0.03 Å of the higher symmetry of space group I4/m.", "The crystal comes out as a metal with its U, which suits insulators: a U favours moments, and an order of charges or orbitals that would open a gap can be missed."]}, "run_times": {"this_property": ["r²SCAN single point with force-theorem magnetic anisotropy, 2 runs (13 atoms, 300 k-points, spin-polarised): 58 s and 2.0 min (2,400-point k-mesh for the non-self-consistent bands) on 16 vCPUs (AMD EPYC).", "pymatgen, Ewald sums of magnetic dipoles: 2 s on 4 vCPUs (AMD EPYC).", "Together these used 48 vCPU-minutes."]}}